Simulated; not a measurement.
{"formula": "Sc2ZrZn2", "space_group": "P4/mbm", "property": "Bader charges", "method": {"name": "r²SCAN, with Bader's analysis of the density", "program": "our DFT code", "known_error": "In our tests on over 100 crystals, our DFT code's and VASP's mean charges of an element differed by 0.01 e in the median, and by about 0.3 e at most, in perchlorates, where our DFT code's match a calculation with all the electrons."}, "notes": ["A Bader charge is not an oxidation state: in a salt it's usually smaller, and in an alloy it also counts how the atoms share the space.", "Our own script averages the atoms' charges, and gives any maximum of the density on a bond between two like atoms of a non-metal or metalloid to those atoms.", "Electrons between the atoms, as in an electride, count as an atom's unless the density has a maximum there.", "The remaining notes are on the crystal's structure and ground state.", "r²SCAN can give a metal moments that are too large, or that the real one lacks, and can choose the wrong order."], "caution": "The crystal's structure or ground state is in some doubt; see the notes after the results.", "values": {"mean_charges_e": {"Sc": 1.41, "Zr": 0.34, "Zn": -1.58}, "mean_basin_volumes_Å3": {"Sc": 12.5, "Zr": 24.4, "Zn": 25.1}}, "structure": {"cell": {"a": 7.726, "c": 3.339}, "sites": [["Sc", "4g", 0.1739, 0.6739, 0], ["Zr", "2b", 0, 0, 0.5], ["Zn", "4h", 0.376, 0.876, 0.5]], "relaxed_in": "r²SCAN", "starting_structure": "a calculated one from the Alexandria database"}, "ground_state": {"method": "r²SCAN", "program": "our DFT code", "energy_above_hull_meV_per_atom": 94, "magnetic_order": "ferromagnetic", "kind_of_order_is_decided_in_this_method": false}, "notes_on_the_results": {"notes": ["The remaining notes are on the crystal's structure and ground state.", "The magnetic order is undecided, since the lowest states are too close to rank with confidence."]}, "run_times": {"this_property": ["Our DFT code, r²SCAN single point with Bader charges (10 atoms, 512 k-points, spin-polarised): 47 s on 16 vCPUs (Intel Xeon)."]}}